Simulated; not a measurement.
{"formula": "LaCoNiAs2", "space_group": "P4/nmm", "property": "electron–phonon coupling and superconductivity", "method": {"name": "Harmonic phonons and their coupling to the electrons by linear response in r²SCAN, without spin–orbit coupling, and then the isotropic Eliashberg equations, with an assumed μ* of 0.13, the conventional value (arXiv:cond-mat/9604124), which we take at the phonons' root mean square energy", "program": "dft", "known_error": "In our tests on 39 superconductors it gave 0.3 to 5.5 times the measured transition temperature, and typically 1.3 times, on 20 its λ was typically 1.5 times the value inferred from experiment, and a few metals that hardly superconduct, or don't, got transitions of up to 12 K."}, "notes": ["The mesh of phonons stands for a supercell 12 Å wide. The electrons' smearing of 0.4 eV, with which the phonons were calculated, can hide a weak charge-density wave. For the sums over the Fermi surface, the phonons and their coupling were interpolated onto a much denser mesh.", "Our own script gets the gap at 0 K, which is Δ and not 2Δ, from the isotropic transition by Mitrović's fit, the coherence length from that gap, and the penetration depth from λ and the plasma energy, as means over directions for a crystal without defects.", "The remaining notes are on the crystal's structure and ground state.", "r²SCAN puts the magnetic metals Cr, Fe and Co too low in energy beside many of their compounds, so one that has been made can seem unstable, most of all where that element is among its competing phases."], "structure": {"origin_choice": 2, "cell": {"a": 4.219, "c": 9.413}, "sites": [["La", "2c", 0.25, 0.25, 0.2497], ["Co", "2c", 0.25, 0.25, 0.6105], ["Ni", "2a", 0.75, 0.25, 0], ["As", "2b", 0.75, 0.25, 0.5], ["As", "2c", 0.25, 0.25, 0.8661]], "relaxed_in": "r²SCAN", "starting_structure": "a calculated one from the Open Quantum Materials Database"}, "values": {"electron_phonon_coupling_lambda": 0.46, "lambda_by_the_element_that_moves": {"La": 0.08, "Co": 0.05, "Ni": 0.17, "As": 0.15}, "three_lowest_branches_share_of_lambda_percent": 41, "most_strongly_coupled_share_of_the_zone_that_gives_half_of_lambda_percent": 44, "superconducting_temperature_K": 0.59, "superconducting_temperature_at_other_mu_star_K": {"0.10": 1.1, "0.16": 0.26}, "superconducting_temperature_anisotropic_K": 1.0, "superconducting_temperature_by_mcmillans_formula_K": 0.69, "superconducting_temperature_by_allen_and_dynes_formula_K": 0.7, "superconducting_gap_meV": 0.089, "gap_spread_percent": 140, "london_penetration_depth_nm": 62, "coherence_length_nm": 710, "sommerfeld_coefficient_with_phonon_enhancement_mJ_per_K2_per_mol_of_formula_units": 8.4, "states_of_both_spins_at_fermi_level_per_eV_per_atom": 0.49, "plasma_energy_eV": 3.9, "root_mean_square_fermi_speed_1e6_m_per_s": 0.44, "coupling_weighted_logarithmic_mean_phonon_energy_meV": 13, "coupling_weighted_root_mean_square_phonon_energy_meV": 16, "lambda_times_mean_square_phonon_energy_meV2": 120, "phonon_energy_below_which_half_of_lambda_lies_meV": 11, "highest_phonon_energy_meV": 35}, "ground_state": {"method": "r²SCAN", "program": "dft", "energy_above_hull_meV_per_atom": 44, "magnetic_order": "none"}, "notes_on_the_results": {"notes": ["The anisotropic transition temperature is from equations that let the gap vary over the Fermi surface, and follow the density of states away from the Fermi level. At a quarter of that temperature, the middle 90% of the states at the Fermi level have gaps of 0.06 to 0.21 meV, a spread of 135% of their mean.", "With an eighth of the points on the mesh for the Fermi surface, λ comes out within 1%, and the transition within 0.1 K. The full mesh's density of states is within 3% of the converged one. The phonons' own mesh wasn't refined. At q = (0, 0, 0.5), q = (0.5, 0, 0.5) and q = (0.5, 0.5, 0.5) in the reciprocal axes of the cell that is given, where a distortion would double the primitive cell, the phonons are merely interpolated, so an instability there could be missed."]}, "run_times": {"this_property": ["r²SCAN single point, 2 runs (10 atoms): 16 s (64 k-points) and 42 s (576 k-points) on 4 vCPUs (Intel Xeon).", "r²SCAN relaxation (10 atoms, 256 k-points, 3 steps): 6 s on 16 vCPUs (Intel Xeon).", "r²SCAN DFPT electron–phonon coupling with its ground state, Boltzmann resistivity and Eliashberg equations (10 atoms, 216 k-points, 8-point q-mesh, 4,096-point fine k- and q-mesh): 35 min on 60 vCPUs (Intel Xeon).", "Together these used 35 vCPU-hours."]}}